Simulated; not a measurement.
{"material": "Pd(001) on C(001) (diamond structure)", "family": "metal films on covalent crystals", "design": {"metal": "Pd(001)", "substrate": "diamond(001)"}, "interface": "Pd(001) on C(001) (diamond structure)", "metal_structure": "fcc", "model": "A clean film on a clean face, at 0 K. It is strained to a common cell with at least six of its atoms to a layer, and never to a smaller one or a multiple of that, even where the two lattices match, so it usually meets the face at many different sites. The work of adhesion is the work to part them, or twice the metal's surface energy if that is less. The contact angle follows from it by the Young–Dupré equation.", "method": "r²SCAN+rVV10 with PAW at 450 eV, in the DFT code. The learned potential PET-MAD searched for the face's reconstruction and the film's placing, and DFT relaxed the lowest that it found, with the ceramic's lower half held and the film's outer layers rigid. There is no dipole correction. Each material's crystal and surface energy, and an insulator's band edges, were calculated once beforehand, and aren't among this design's timed runs.", "check_against_measurements": {"summary": "This method failed its check. The work of adhesion was compared with published wetting, mostly read at second hand. Nearly all is of liquid drops, whose works were divided by 0.78, the median ratio of the liquids' measured tensions to the calculated surface energies. On 27 pairs, changes were 0.65 J/m² off, where 0.45 was allowed and predicting none gives 0.61, and the values were 0.7 J/m² too high on average, perhaps because the measured faces were oxidised. Changes of metal on one crystal were 0.44 off, against 0.70, and changes of crystal 0.92, against 0.36. The angle was not scored, and the height and the barrier are unchecked. Only six of the listed crystals were compared, and no film of Sb, Bi or a compound.", "properties": {}}, "work_of_adhesion_J_per_m2": 3.46, "work_to_part_J_per_m2": 3.46, "work_to_part_before_sides_relax_J_per_m2": 4.61, "work_to_part_by_PET_MAD_J_per_m2": 2.65, "given_back_as_sides_relax_J_per_m2": {"film": 0.27, "ceramic": 0.88}, "contact_angle_degrees": 49, "metal_surface_energy_J_per_m2": 2.1, "ceramic_surface_energy_mean_of_both_faces_J_per_m2": 5.57, "first_layer_above_highest_ceramic_atom_angstrom": 1.81, "first_layer_to_nearest_ceramic_atom": {"Pd–C": {"least_angstrom": 2.01, "mean_angstrom": 2.06, "film_atoms": 8, "film_atoms_near_the_least": 8, "near_means_within_angstrom": 0.35}}, "in_the_top_angstrom_of_a_cell_of_the_bare_face": "4 C", "area_angstrom2": 63.3, "film_principal_strains": [0.0222, 0.0222], "angle_as_laid_between_film_shortest_in_plane_bond_and_face_shortest_repeat_degrees": 26.6, "k_mesh": [5, 2, 1], "electron_barrier_with_HSE06_edges_eV": 4.21, "ceramic_HSE06_gap_on_its_mesh_eV": 5.34, "barrier_range_over_the_middle_atoms_eV": 0.39, "barrier_definition": "The bulk's HSE06 conduction edge, lined up on the electrostatic potential at the slab's middle atoms, less the slab's r²SCAN+rVV10 Fermi level. The range is the span of those atoms' line-ups. That span is between single sites of a thin, relaxed slab, and isn't the mean's error. In 173 test designs the innermost atoms alone moved the mean by at most about 0.25 eV.", "bulk_HSE06_and_r2SCAN_edges_seconds_on_16_CPUs": 7, "structure_relaxed_by_PET_MAD": {"cell_angstrom": [[5.032, 2.516, 0.0], [-5.032, 10.064, 0.0], [0.0, 0.0, 26.493]], "elements": ["C", "C", "C", "C", "C", "C", "C", "C", "C", "C", "C", "C", "C", "C", "C", "C", "C", "C", "C", "C", "C", "C", "C", "C", "C", "C", "C", "C", "C", "C", "C", "C", "C", "C", "C", "C", "C", "C", "C", "C", "C", "C", "C", "C", "C", "C", "C", "C", "C", "C", "C", "C", "C", "C", "C", "C", "C", "C", "C", "C", "C", "C", "C", "C", "C", "C", "C", "C", "C", "C", "C", "C", "C", "C", "C", "C", "C", "C", "C", "C", "C", "C", "C", "C", "C", "C", "C", "C", "C", "C", "C", "C", "C", "C", "C", "C", "C", "C", "C", "C", "Pd", "Pd", "Pd", "Pd", "Pd", "Pd", "Pd", "Pd", "Pd", "Pd", "Pd", "Pd", "Pd", "Pd", "Pd", "Pd", "Pd", "Pd", "Pd", "Pd", "Pd", "Pd", "Pd", "Pd", "Pd", "Pd", "Pd", "Pd", "Pd", "Pd", "Pd", "Pd"], "positions_angstrom": [[0.687, 1.26, 5.5], [0.687, 3.776, 5.5], [0.687, 6.292, 5.5], [0.687, 8.807, 5.5], [-4.344, 8.807, 5.5], [-0.688, 11.323, 5.5], [4.344, 3.776, 5.5], [-0.688, 3.776, 5.5], [-0.688, 6.292, 5.5], [-0.688, 8.808, 5.5], [-3.866, 10.065, 6.179], [1.165, 2.517, 6.179], [1.165, 5.033, 6.179], [1.165, 7.549, 6.179], [1.165, 10.065, 6.179], [-1.166, 10.065, 6.179], [3.866, 2.518, 6.179], [-1.166, 2.518, 6.179], [-1.166, 5.034, 6.179], [-1.166, 7.549, 6.179], [-0.0, 0.001, 7.237], [-0.0, 2.517, 7.237], [-0.0, 5.033, 7.237], [-0.0, 7.549, 7.237], [-0.0, 10.065, 7.237], [-2.516, 10.065, 6.983], [2.516, 2.517, 6.983], [2.516, 5.033, 6.983], [-2.516, 5.033, 6.983], [-2.516, 7.549, 6.983], [2.516, 1.259, 7.928], [2.516, 3.775, 7.928], [2.516, 6.291, 7.928], [-2.516, 6.291, 7.928], [-2.516, 8.806, 7.928], [-0.0, 1.259, 8.072], [-0.0, 3.775, 8.072], [-0.0, 6.291, 8.072], [-0.0, 8.807, 8.072], [-0.0, 11.323, 8.072], [1.258, 1.258, 8.896], [1.258, 3.774, 8.896], [1.258, 6.29, 8.896], [1.258, 8.806, 8.896], [-3.774, 8.806, 8.896], [-1.258, 11.322, 8.896], [3.774, 3.774, 8.896], [-1.258, 3.774, 8.896], [-1.258, 6.29, 8.896], [-1.258, 8.806, 8.896], [-3.754, 10.063, 9.787], [1.28, 2.517, 9.785], [1.282, 5.031, 9.781], [1.283, 7.548, 9.785], [-3.751, 7.549, 9.785], [-1.282, 10.063, 9.785], [3.748, 2.516, 9.785], [-1.283, 2.517, 9.781], [-1.282, 5.031, 9.785], [-1.28, 7.549, 9.787], [-0.008, 0.002, 10.621], [-0.004, 2.519, 10.614], [0.002, 5.03, 10.614], [0.006, 7.548, 10.621], [-0.001, 10.064, 10.62], [-2.516, 10.062, 10.735], [2.515, 2.517, 10.737], [2.515, 5.032, 10.729], [-2.517, 5.031, 10.736], [-2.517, 7.55, 10.735], [2.512, 1.252, 11.661], [2.513, 3.786, 11.662], [2.516, 6.279, 11.663], [-2.514, 6.296, 11.661], [-2.517, 8.806, 11.671], [-0.009, 11.32, 11.468], [-0.011, 1.27, 11.459], [-0.001, 3.775, 11.464], [0.008, 6.279, 11.458], [0.006, 8.81, 11.468], [1.164, 1.26, 12.46], [1.165, 3.774, 12.47], [1.176, 6.274, 12.483], [1.182, 8.814, 12.489], [-3.87, 8.81, 12.485], [-1.186, 11.314, 12.489], [3.851, 3.791, 12.483], [-1.169, 3.776, 12.47], [-1.168, 6.288, 12.458], [-1.166, 8.803, 12.484], [-4.305, 10.078, 13.212], [0.834, 2.51, 13.252], [0.759, 5.016, 13.27], [0.792, 7.537, 13.23], [0.783, 10.076, 13.269], [-0.788, 10.051, 13.27], [4.234, 2.527, 13.23], [-0.765, 2.532, 13.272], [-0.841, 5.039, 13.253], [-0.732, 7.534, 13.21], [1.365, 10.435, 15.203], [2.865, 7.883, 14.931], [3.802, 5.397, 15.218], [0.061, 12.878, 15.177], [3.663, 12.219, 15.206], [4.958, 9.774, 15.177], [6.249, 7.188, 15.218], [2.159, 14.77, 14.929], [1.855, 12.57, 17.133], [3.172, 10.071, 17.134], [4.41, 7.576, 17.137], [5.647, 5.001, 17.136], [-0.664, 11.315, 17.198], [0.66, 8.813, 17.195], [1.914, 6.357, 17.129], [3.112, 3.706, 17.129], [1.255, 10.692, 19.048], [2.513, 8.176, 19.048], [3.771, 5.66, 19.048], [-0.003, 13.208, 19.048], [3.771, 11.95, 19.048], [5.028, 9.434, 19.048], [6.286, 6.918, 19.048], [2.513, 14.466, 19.048], [1.884, 12.579, 20.993], [3.142, 10.063, 20.993], [4.4, 7.547, 20.993], [5.658, 5.031, 20.993], [-0.632, 11.321, 20.993], [0.626, 8.805, 20.993], [1.884, 6.289, 20.993], [3.142, 3.773, 20.993]]}, "structure_relaxed_by_DFT": {"cell_angstrom": [[5.032, 2.516, 0.0], [-5.032, 10.064, 0.0], [0.0, 0.0, 26.493]], "elements": ["C", "C", "C", "C", "C", "C", "C", "C", "C", "C", "C", "C", "C", "C", "C", "C", "C", "C", "C", "C", "C", "C", "C", "C", "C", "C", "C", "C", "C", "C", "C", "C", "C", "C", "C", "C", "C", "C", "C", "C", "C", "C", "C", "C", "C", "C", "C", "C", "C", "C", "C", "C", "C", "C", "C", "C", "C", "C", "C", "C", "C", "C", "C", "C", "C", "C", "C", "C", "C", "C", "C", "C", "C", "C", "C", "C", "C", "C", "C", "C", "C", "C", "C", "C", "C", "C", "C", "C", "C", "C", "C", "C", "C", "C", "C", "C", "C", "C", "C", "C", "Pd", "Pd", "Pd", "Pd", "Pd", "Pd", "Pd", "Pd", "Pd", "Pd", "Pd", "Pd", "Pd", "Pd", "Pd", "Pd", "Pd", "Pd", "Pd", "Pd", "Pd", "Pd", "Pd", "Pd", "Pd", "Pd", "Pd", "Pd", "Pd", "Pd", "Pd", "Pd"], "positions_angstrom": [[0.687, 1.26, 5.5], [0.687, 3.776, 5.5], [0.687, 6.292, 5.5], [0.687, 8.807, 5.5], [-4.344, 8.807, 5.5], [-0.688, 11.323, 5.5], [4.344, 3.776, 5.5], [-0.688, 3.776, 5.5], [-0.688, 6.292, 5.5], [-0.688, 8.808, 5.5], [-3.866, 10.065, 6.179], [1.165, 2.517, 6.179], [1.165, 5.033, 6.179], [1.165, 7.549, 6.179], [1.165, 10.065, 6.179], [-1.166, 10.065, 6.179], [3.866, 2.518, 6.179], [-1.166, 2.518, 6.179], [-1.166, 5.034, 6.179], [-1.166, 7.549, 6.179], [-0.0, 0.001, 7.237], [-0.0, 2.517, 7.237], [-0.0, 5.033, 7.237], [-0.0, 7.549, 7.237], [-0.0, 10.065, 7.237], [-2.516, 10.065, 6.983], [2.516, 2.517, 6.983], [2.516, 5.033, 6.983], [-2.516, 5.033, 6.983], [-2.516, 7.549, 6.983], [2.516, 1.259, 7.928], [2.516, 3.775, 7.928], [2.516, 6.291, 7.928], [-2.516, 6.291, 7.928], [-2.516, 8.806, 7.928], [-0.0, 1.259, 8.072], [-0.0, 3.775, 8.072], [-0.0, 6.291, 8.072], [-0.0, 8.807, 8.072], [-0.0, 11.323, 8.072], [1.258, 1.258, 8.896], [1.258, 3.774, 8.896], [1.258, 6.29, 8.896], [1.258, 8.806, 8.896], [-3.774, 8.806, 8.896], [-1.258, 11.322, 8.896], [3.774, 3.774, 8.896], [-1.258, 3.774, 8.896], [-1.258, 6.29, 8.896], [-1.258, 8.806, 8.896], [-3.752, 10.063, 9.787], [1.282, 2.517, 9.784], [1.283, 5.031, 9.781], [1.285, 7.548, 9.785], [-3.749, 7.549, 9.784], [-1.283, 10.062, 9.784], [3.747, 2.516, 9.785], [-1.283, 2.517, 9.781], [-1.282, 5.031, 9.784], [-1.28, 7.549, 9.787], [-0.007, 0.002, 10.62], [-0.002, 2.52, 10.612], [0.002, 5.029, 10.612], [0.007, 7.547, 10.62], [-0.0, 10.064, 10.616], [-2.515, 10.062, 10.739], [2.515, 2.517, 10.74], [2.516, 5.032, 10.731], [-2.516, 5.032, 10.74], [-2.517, 7.551, 10.739], [2.512, 1.251, 11.667], [2.514, 3.787, 11.668], [2.517, 6.278, 11.668], [-2.512, 6.298, 11.666], [-2.516, 8.806, 11.677], [-0.009, 11.319, 11.465], [-0.01, 1.271, 11.457], [-0.0, 3.774, 11.459], [0.01, 6.278, 11.457], [0.009, 8.809, 11.465], [1.167, 1.258, 12.459], [1.17, 3.776, 12.469], [1.179, 6.274, 12.482], [1.186, 8.814, 12.49], [-3.868, 8.81, 12.484], [-1.186, 11.315, 12.49], [3.852, 3.791, 12.482], [-1.171, 3.773, 12.468], [-1.167, 6.292, 12.459], [-1.164, 8.802, 12.484], [-4.305, 10.077, 13.224], [0.838, 2.51, 13.258], [0.757, 5.018, 13.274], [0.806, 7.536, 13.238], [0.778, 10.075, 13.263], [-0.778, 10.054, 13.263], [4.228, 2.529, 13.236], [-0.759, 2.531, 13.274], [-0.84, 5.04, 13.258], [-0.726, 7.536, 13.224], [1.349, 10.508, 15.161], [2.806, 7.919, 14.857], [3.791, 5.463, 15.18], [0.058, 12.962, 15.152], [3.685, 12.138, 15.163], [4.96, 9.677, 15.153], [6.268, 7.115, 15.181], [2.214, 14.722, 14.862], [1.86, 12.573, 17.083], [3.164, 10.071, 17.085], [4.387, 7.567, 17.058], [5.667, 5.012, 17.061], [-0.678, 11.315, 17.098], [0.673, 8.813, 17.095], [1.896, 6.348, 17.058], [3.127, 3.715, 17.058], [1.255, 10.693, 18.958], [2.513, 8.177, 18.958], [3.771, 5.661, 18.958], [-0.003, 13.209, 18.958], [3.771, 11.951, 18.958], [5.028, 9.435, 18.958], [6.286, 6.919, 18.958], [2.513, 14.467, 18.958], [1.884, 12.58, 20.904], [3.142, 10.064, 20.904], [4.4, 7.548, 20.904], [5.658, 5.032, 20.904], [-0.632, 11.322, 20.904], [0.626, 8.806, 20.904], [1.884, 6.29, 20.904], [3.142, 3.774, 20.904]]}, "run_times": ["search of a film's placings with PET-MAD (132 atoms): 74 s on 16 vCPUs (AMD EPYC).", "r²SCAN+rVV10 relaxation of a slab, 5 runs (32 to 132 atoms): 45 to 634 s each on 16 vCPUs (Intel Xeon).", "r²SCAN+rVV10 levels of a slab (132 atoms): 136 s on 16 vCPUs (Intel Xeon)."]}